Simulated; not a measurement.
{"series": "A molecule breaks one of a surface atom's bonds (the etchant: MeOH; the proton's relay: none; the atom's end groups: F₂; the atom's bonds to the solid: 2; the earlier steps: 1 × HF; the kind of bond: one to the solid)", "what_changes": "the surface and its site", "about": "These values are gathered from the members' own records, and the series may have further members that aren't given here. A pair of members is compared in the methods that have both. The methods disagree on it if two put it in opposite orders, each by more than any stated margin, and it's otherwise too close to tell if one is within that margin. Signs are counted likewise. A percentage is null where the mean size is within the margin. Agreement between methods doesn't show that they're right.", "quantities": [{"quantity": "the barrier from the lowest earlier minimum on the surface to the saddle, in eV", "methods_and_checks": ["Plane-wave PAW DFT on slabs in VASP 6.6.1, with no zero-point terms. A learned potential proposed the structures, r²SCAN+rVV10 converged them, and any other method is a single point on those. Where 17 saddles from the same search were set against experiments, mostly for small molecules on silicon and metals, r²SCAN+rVV10's energy from the gas was off by 0.38 eV on average (70% of their mean size), and too low in 16. Against seven measured activation energies of eliminations from silanes, halodisilanes and germanes in the gas, r²SCAN+rVV10 with zero-point terms was off by 0.18 eV on average (8%), and missed our mark on the changes between like reactions (0.28 eV off, or about 100% of their mean size). On those molecules ωB97M-V (7%) and CCSD(T) (5%) met our marks. The highest step of one atom's removal didn't predict the measured activation energies of eight whole etches of Si and SiO₂, and missed our mark. Three of those, all by halogens or their atoms, had a stage for which no path to a stable product was found, and the other five were off by 0.8 eV on average (about 80%). These checks, and any counts of repeated searches, are from calculations in our DFT code, another code. The quickest 26 of 28 steps that were searched afresh in both codes had the same sort of outcome, though in one a search found only a part of the path. Their r²SCAN+rVV10 barriers and other energies differed by a mean 0.018 eV (under 2%), and by at most 0.05 eV but for two reaction energies (0.13 and 0.28 eV), whose searches probably found different products. The other 2 weren't compared. RPBE has no dispersion term, so can put a state that dispersion binds, as it does a large adsorbed molecule, far too high. The methods' agreement is therefore also counted without it. A value “on a cluster” is a hybrid's on the slab, corrected to the named method on a cluster that is cut from it, and so isn't independent of that hybrid's."], "members": [{"member": "amorphous SiO₂ with 4.1 OH per nm²; site 1; (*O)₂SiF₂; bond to *O (a back bond)", "note": "Its own record lists a doubt.", "r²SCAN+rVV10": 1.48, "CCSD(T) on a cluster": 1.73, "HSE06-D3(BJ)": 1.6, "rev-vdW-DF2": 1.49, "RPBE": 1.7, "ωB97M-V on a cluster": 1.64}, {"member": "α-cristobalite SiO₂(101) with 4.9 single silanols per nm²; site 1; (*O)₂SiF₂; bond to *O (a back bond)", "note": "Its own record lists a doubt.", "r²SCAN+rVV10": 1.21, "CCSD(T) on a cluster": 1.45, "HSE06-D3(BJ)": 1.33, "rev-vdW-DF2": 1.2, "RPBE": 1.61, "ωB97M-V on a cluster": 1.35}, {"member": "β-Si₃N₄(0001) with 6.0 NH₂ and 6.0 NH per nm²; site 1; (*N)₂SiF₂; bond to *N (a back bond)", "note": "Its own record lists a doubt. In its product the site's dative bond has parted too.", "r²SCAN+rVV10": 1.87, "HSE06-D3(BJ)": 1.97, "rev-vdW-DF2": 1.88, "RPBE": 2.4, "ωB97M-V on a cluster": 1.94}], "agreement": {"margin": 0.03, "all methods but CCSD(T) on a cluster and RPBE and ωB97M-V on a cluster": {"on_each_member's_sign": {"agree": 3, "disagree": 0}, "on_each_pair's_order": {"agree": 3, "disagree": 0}}, "all methods": {"on_each_member's_sign": {"agree": 3, "disagree": 0}, "on_each_pair's_order": {"agree": 3, "disagree": 0}}, "HSE06-D3(BJ) against r²SCAN+rVV10": {"on_each_member's_sign": {"agree": 3, "disagree": 0}, "on_each_pair's_order": {"agree": 3, "disagree": 0}, "mean_difference": 0.113, "mean_absolute_difference_as_percent_of_the_mean_size": 7.5, "mean_absolute_difference_in_changes_between_members_as_percent_of_their_mean_size": 3.0}, "rev-vdW-DF2 against r²SCAN+rVV10": {"on_each_member's_sign": {"agree": 3, "disagree": 0}, "on_each_pair's_order": {"agree": 3, "disagree": 0}, "mean_difference": 0.00333, "mean_absolute_difference_as_percent_of_the_mean_size": 0.7, "mean_absolute_difference_in_changes_between_members_as_percent_of_their_mean_size": 3.0}, "RPBE against r²SCAN+rVV10": {"on_each_member's_sign": {"agree": 3, "disagree": 0}, "on_each_pair's_order": {"agree": 3, "disagree": 0}, "mean_difference": 0.383, "mean_absolute_difference_as_percent_of_the_mean_size": 25.2, "mean_absolute_difference_in_changes_between_members_as_percent_of_their_mean_size": 47.0}, "ωB97M-V on a cluster against r²SCAN+rVV10": {"on_each_member's_sign": {"agree": 3, "disagree": 0}, "on_each_pair's_order": {"agree": 3, "disagree": 0}, "mean_difference": 0.123, "mean_absolute_difference_as_percent_of_the_mean_size": 8.1, "mean_absolute_difference_in_changes_between_members_as_percent_of_their_mean_size": 13.6}, "CCSD(T) on a cluster against r²SCAN+rVV10": {"on_each_member's_sign": {"agree": 2, "disagree": 0}, "on_each_pair's_order": {"agree": 1, "disagree": 0}, "mean_difference": 0.245, "mean_absolute_difference_as_percent_of_the_mean_size": 18.2, "mean_absolute_difference_in_changes_between_members_as_percent_of_their_mean_size": 3.7}}}, {"quantity": "the largest rise on the whole way from the reactants to the products, any desorption included, in eV", "methods_and_checks": ["Plane-wave PAW DFT on slabs in VASP 6.6.1, with no zero-point terms. A learned potential proposed the structures, r²SCAN+rVV10 converged them, and any other method is a single point on those. Where 17 saddles from the same search were set against experiments, mostly for small molecules on silicon and metals, r²SCAN+rVV10's energy from the gas was off by 0.38 eV on average (70% of their mean size), and too low in 16. Against seven measured activation energies of eliminations from silanes, halodisilanes and germanes in the gas, r²SCAN+rVV10 with zero-point terms was off by 0.18 eV on average (8%), and missed our mark on the changes between like reactions (0.28 eV off, or about 100% of their mean size). On those molecules ωB97M-V (7%) and CCSD(T) (5%) met our marks. The highest step of one atom's removal didn't predict the measured activation energies of eight whole etches of Si and SiO₂, and missed our mark. Three of those, all by halogens or their atoms, had a stage for which no path to a stable product was found, and the other five were off by 0.8 eV on average (about 80%). These checks, and any counts of repeated searches, are from calculations in our DFT code, another code. The quickest 26 of 28 steps that were searched afresh in both codes had the same sort of outcome, though in one a search found only a part of the path. Their r²SCAN+rVV10 barriers and other energies differed by a mean 0.018 eV (under 2%), and by at most 0.05 eV but for two reaction energies (0.13 and 0.28 eV), whose searches probably found different products. The other 2 weren't compared. RPBE has no dispersion term, so can put a state that dispersion binds, as it does a large adsorbed molecule, far too high. The methods' agreement is therefore also counted without it. A value “on a cluster” is a hybrid's on the slab, corrected to the named method on a cluster that is cut from it, and so isn't independent of that hybrid's."], "members": [{"member": "amorphous SiO₂ with 4.1 OH per nm²; site 1; (*O)₂SiF₂; bond to *O (a back bond)", "note": "Its own record lists a doubt.", "r²SCAN+rVV10": 1.48, "CCSD(T) on a cluster": 1.73, "HSE06-D3(BJ)": 1.6, "rev-vdW-DF2": 1.49, "RPBE": 1.7, "ωB97M-V on a cluster": 1.64}, {"member": "α-cristobalite SiO₂(101) with 4.9 single silanols per nm²; site 1; (*O)₂SiF₂; bond to *O (a back bond)", "note": "Its own record lists a doubt.", "r²SCAN+rVV10": 1.21, "CCSD(T) on a cluster": 1.45, "HSE06-D3(BJ)": 1.33, "rev-vdW-DF2": 1.2, "RPBE": 1.61, "ωB97M-V on a cluster": 1.35}, {"member": "β-Si₃N₄(0001) with 6.0 NH₂ and 6.0 NH per nm²; site 1; (*N)₂SiF₂; bond to *N (a back bond)", "note": "Its own record lists a doubt. In its product the site's dative bond has parted too.", "r²SCAN+rVV10": 1.87, "HSE06-D3(BJ)": 1.97, "rev-vdW-DF2": 1.88, "RPBE": 2.4, "ωB97M-V on a cluster": 1.94}], "agreement": {"margin": 0.03, "all methods but CCSD(T) on a cluster and RPBE and ωB97M-V on a cluster": {"on_each_member's_sign": {"agree": 3, "disagree": 0}, "on_each_pair's_order": {"agree": 3, "disagree": 0}}, "all methods": {"on_each_member's_sign": {"agree": 3, "disagree": 0}, "on_each_pair's_order": {"agree": 3, "disagree": 0}}, "HSE06-D3(BJ) against r²SCAN+rVV10": {"on_each_member's_sign": {"agree": 3, "disagree": 0}, "on_each_pair's_order": {"agree": 3, "disagree": 0}, "mean_difference": 0.113, "mean_absolute_difference_as_percent_of_the_mean_size": 7.5, "mean_absolute_difference_in_changes_between_members_as_percent_of_their_mean_size": 3.0}, "rev-vdW-DF2 against r²SCAN+rVV10": {"on_each_member's_sign": {"agree": 3, "disagree": 0}, "on_each_pair's_order": {"agree": 3, "disagree": 0}, "mean_difference": 0.00333, "mean_absolute_difference_as_percent_of_the_mean_size": 0.7, "mean_absolute_difference_in_changes_between_members_as_percent_of_their_mean_size": 3.0}, "RPBE against r²SCAN+rVV10": {"on_each_member's_sign": {"agree": 3, "disagree": 0}, "on_each_pair's_order": {"agree": 3, "disagree": 0}, "mean_difference": 0.383, "mean_absolute_difference_as_percent_of_the_mean_size": 25.2, "mean_absolute_difference_in_changes_between_members_as_percent_of_their_mean_size": 47.0}, "ωB97M-V on a cluster against r²SCAN+rVV10": {"on_each_member's_sign": {"agree": 3, "disagree": 0}, "on_each_pair's_order": {"agree": 3, "disagree": 0}, "mean_difference": 0.123, "mean_absolute_difference_as_percent_of_the_mean_size": 8.1, "mean_absolute_difference_in_changes_between_members_as_percent_of_their_mean_size": 13.6}, "CCSD(T) on a cluster against r²SCAN+rVV10": {"on_each_member's_sign": {"agree": 2, "disagree": 0}, "on_each_pair's_order": {"agree": 1, "disagree": 0}, "mean_difference": 0.245, "mean_absolute_difference_as_percent_of_the_mean_size": 18.2, "mean_absolute_difference_in_changes_between_members_as_percent_of_their_mean_size": 3.7}}}, {"quantity": "the saddle's energy from the gas, in eV", "methods_and_checks": ["Plane-wave PAW DFT on slabs in VASP 6.6.1, with no zero-point terms. A learned potential proposed the structures, r²SCAN+rVV10 converged them, and any other method is a single point on those. Where 17 saddles from the same search were set against experiments, mostly for small molecules on silicon and metals, r²SCAN+rVV10's energy from the gas was off by 0.38 eV on average (70% of their mean size), and too low in 16. Against seven measured activation energies of eliminations from silanes, halodisilanes and germanes in the gas, r²SCAN+rVV10 with zero-point terms was off by 0.18 eV on average (8%), and missed our mark on the changes between like reactions (0.28 eV off, or about 100% of their mean size). On those molecules ωB97M-V (7%) and CCSD(T) (5%) met our marks. The highest step of one atom's removal didn't predict the measured activation energies of eight whole etches of Si and SiO₂, and missed our mark. Three of those, all by halogens or their atoms, had a stage for which no path to a stable product was found, and the other five were off by 0.8 eV on average (about 80%). These checks, and any counts of repeated searches, are from calculations in our DFT code, another code. The quickest 26 of 28 steps that were searched afresh in both codes had the same sort of outcome, though in one a search found only a part of the path. Their r²SCAN+rVV10 barriers and other energies differed by a mean 0.018 eV (under 2%), and by at most 0.05 eV but for two reaction energies (0.13 and 0.28 eV), whose searches probably found different products. The other 2 weren't compared. RPBE has no dispersion term, so can put a state that dispersion binds, as it does a large adsorbed molecule, far too high. The methods' agreement is therefore also counted without it. A value “on a cluster” is a hybrid's on the slab, corrected to the named method on a cluster that is cut from it, and so isn't independent of that hybrid's."], "members": [{"member": "amorphous SiO₂ with 4.1 OH per nm²; site 1; (*O)₂SiF₂; bond to *O (a back bond)", "note": "Its own record lists a doubt.", "r²SCAN+rVV10": 0.63, "CCSD(T) on a cluster": 0.89, "HSE06-D3(BJ)": 0.77, "rev-vdW-DF2": 0.65, "RPBE": 1.32, "ωB97M-V on a cluster": 0.8}, {"member": "α-cristobalite SiO₂(101) with 4.9 single silanols per nm²; site 1; (*O)₂SiF₂; bond to *O (a back bond)", "note": "Its own record lists a doubt.", "r²SCAN+rVV10": 0.4, "CCSD(T) on a cluster": 0.66, "HSE06-D3(BJ)": 0.54, "rev-vdW-DF2": 0.44, "RPBE": 1.22, "ωB97M-V on a cluster": 0.56}, {"member": "β-Si₃N₄(0001) with 6.0 NH₂ and 6.0 NH per nm²; site 1; (*N)₂SiF₂; bond to *N (a back bond)", "note": "Its own record lists a doubt. In its product the site's dative bond has parted too.", "r²SCAN+rVV10": 1.26, "HSE06-D3(BJ)": 1.41, "rev-vdW-DF2": 1.31, "RPBE": 2.21, "ωB97M-V on a cluster": 1.39}], "agreement": {"margin": 0.03, "all methods but CCSD(T) on a cluster and RPBE and ωB97M-V on a cluster": {"on_each_member's_sign": {"agree": 3, "disagree": 0}, "on_each_pair's_order": {"agree": 3, "disagree": 0}}, "all methods": {"on_each_member's_sign": {"agree": 3, "disagree": 0}, "on_each_pair's_order": {"agree": 3, "disagree": 0}}, "HSE06-D3(BJ) against r²SCAN+rVV10": {"on_each_member's_sign": {"agree": 3, "disagree": 0}, "on_each_pair's_order": {"agree": 3, "disagree": 0}, "mean_difference": 0.143, "mean_absolute_difference_as_percent_of_the_mean_size": 18.8, "mean_absolute_difference_in_changes_between_members_as_percent_of_their_mean_size": 1.2}, "rev-vdW-DF2 against r²SCAN+rVV10": {"on_each_member's_sign": {"agree": 3, "disagree": 0}, "on_each_pair's_order": {"agree": 3, "disagree": 0}, "mean_difference": 0.0367, "mean_absolute_difference_as_percent_of_the_mean_size": 4.8, "mean_absolute_difference_in_changes_between_members_as_percent_of_their_mean_size": 3.5}, "RPBE against r²SCAN+rVV10": {"on_each_member's_sign": {"agree": 3, "disagree": 0}, "on_each_pair's_order": {"agree": 3, "disagree": 0}, "mean_difference": 0.82, "mean_absolute_difference_as_percent_of_the_mean_size": 107.4, "mean_absolute_difference_in_changes_between_members_as_percent_of_their_mean_size": 30.2}, "ωB97M-V on a cluster against r²SCAN+rVV10": {"on_each_member's_sign": {"agree": 3, "disagree": 0}, "on_each_pair's_order": {"agree": 3, "disagree": 0}, "mean_difference": 0.153, "mean_absolute_difference_as_percent_of_the_mean_size": 20.1, "mean_absolute_difference_in_changes_between_members_as_percent_of_their_mean_size": 4.7}, "CCSD(T) on a cluster against r²SCAN+rVV10": {"on_each_member's_sign": {"agree": 2, "disagree": 0}, "on_each_pair's_order": {"agree": 1, "disagree": 0}, "mean_difference": 0.26, "mean_absolute_difference_as_percent_of_the_mean_size": 50.5, "mean_absolute_difference_in_changes_between_members_as_percent_of_their_mean_size": 0.0}}}, {"quantity": "the adsorption energy, in eV", "methods_and_checks": ["Plane-wave PAW DFT on slabs in VASP 6.6.1, with no zero-point terms. A learned potential proposed the structures, r²SCAN+rVV10 converged them, and any other method is a single point on those. Where 17 saddles from the same search were set against experiments, mostly for small molecules on silicon and metals, r²SCAN+rVV10's energy from the gas was off by 0.38 eV on average (70% of their mean size), and too low in 16. Against seven measured activation energies of eliminations from silanes, halodisilanes and germanes in the gas, r²SCAN+rVV10 with zero-point terms was off by 0.18 eV on average (8%), and missed our mark on the changes between like reactions (0.28 eV off, or about 100% of their mean size). On those molecules ωB97M-V (7%) and CCSD(T) (5%) met our marks. The highest step of one atom's removal didn't predict the measured activation energies of eight whole etches of Si and SiO₂, and missed our mark. Three of those, all by halogens or their atoms, had a stage for which no path to a stable product was found, and the other five were off by 0.8 eV on average (about 80%). These checks, and any counts of repeated searches, are from calculations in our DFT code, another code. The quickest 26 of 28 steps that were searched afresh in both codes had the same sort of outcome, though in one a search found only a part of the path. Their r²SCAN+rVV10 barriers and other energies differed by a mean 0.018 eV (under 2%), and by at most 0.05 eV but for two reaction energies (0.13 and 0.28 eV), whose searches probably found different products. The other 2 weren't compared. RPBE has no dispersion term, so can put a state that dispersion binds, as it does a large adsorbed molecule, far too high. The methods' agreement is therefore also counted without it. A value “on a cluster” is a hybrid's on the slab, corrected to the named method on a cluster that is cut from it, and so isn't independent of that hybrid's."], "members": [{"member": "amorphous SiO₂ with 4.1 OH per nm²; site 1; (*O)₂SiF₂; bond to *O (a back bond)", "note": "Its own record lists a doubt.", "r²SCAN+rVV10": -0.86, "CCSD(T) on a cluster": -0.84, "HSE06-D3(BJ)": -0.83, "rev-vdW-DF2": -0.85, "RPBE": -0.38, "ωB97M-V on a cluster": -0.84}, {"member": "α-cristobalite SiO₂(101) with 4.9 single silanols per nm²; site 1; (*O)₂SiF₂; bond to *O (a back bond)", "note": "Its own record lists a doubt.", "r²SCAN+rVV10": -0.81, "CCSD(T) on a cluster": -0.78, "HSE06-D3(BJ)": -0.79, "rev-vdW-DF2": -0.77, "RPBE": -0.39, "ωB97M-V on a cluster": -0.78}, {"member": "β-Si₃N₄(0001) with 6.0 NH₂ and 6.0 NH per nm²; site 1; (*N)₂SiF₂; bond to *N (a back bond)", "note": "Its own record lists a doubt. In its product the site's dative bond has parted too.", "r²SCAN+rVV10": -0.62, "HSE06-D3(BJ)": -0.55, "rev-vdW-DF2": -0.57, "RPBE": -0.2, "ωB97M-V on a cluster": -0.55}], "agreement": {"margin": 0.03, "all methods but CCSD(T) on a cluster and RPBE and ωB97M-V on a cluster": {"on_each_member's_sign": {"agree": 3, "disagree": 0}, "on_each_pair's_order": {"agree": 3, "disagree": 0}}, "all methods": {"on_each_member's_sign": {"agree": 3, "disagree": 0}, "on_each_pair's_order": {"agree": 2, "disagree": 0, "too_close_to_tell": 1}}, "HSE06-D3(BJ) against r²SCAN+rVV10": {"on_each_member's_sign": {"agree": 3, "disagree": 0}, "on_each_pair's_order": {"agree": 3, "disagree": 0}, "mean_difference": 0.04, "mean_absolute_difference_as_percent_of_the_mean_size": 5.2, "mean_absolute_difference_in_changes_between_members_as_percent_of_their_mean_size": 20.8}, "rev-vdW-DF2 against r²SCAN+rVV10": {"on_each_member's_sign": {"agree": 3, "disagree": 0}, "on_each_pair's_order": {"agree": 3, "disagree": 0}, "mean_difference": 0.0333, "mean_absolute_difference_as_percent_of_the_mean_size": 4.4, "mean_absolute_difference_in_changes_between_members_as_percent_of_their_mean_size": 16.7}, "RPBE against r²SCAN+rVV10": {"on_each_member's_sign": {"agree": 3, "disagree": 0}, "on_each_pair's_order": {"agree": 2, "disagree": 0, "too_close_to_tell": 1}, "mean_difference": 0.44, "mean_absolute_difference_as_percent_of_the_mean_size": 57.6, "mean_absolute_difference_in_changes_between_members_as_percent_of_their_mean_size": 25.0}, "ωB97M-V on a cluster against r²SCAN+rVV10": {"on_each_member's_sign": {"agree": 3, "disagree": 0}, "on_each_pair's_order": {"agree": 3, "disagree": 0}, "mean_difference": 0.04, "mean_absolute_difference_as_percent_of_the_mean_size": 5.2, "mean_absolute_difference_in_changes_between_members_as_percent_of_their_mean_size": 20.8}, "CCSD(T) on a cluster against r²SCAN+rVV10": {"on_each_member's_sign": {"agree": 2, "disagree": 0}, "on_each_pair's_order": {"agree": 1, "disagree": 0}, "mean_difference": 0.025, "mean_absolute_difference_as_percent_of_the_mean_size": 3.0, "mean_absolute_difference_in_changes_between_members_as_percent_of_their_mean_size": 20.0}}}, {"quantity": "the reaction energy, in eV", "methods_and_checks": ["Plane-wave PAW DFT on slabs in VASP 6.6.1, with no zero-point terms. A learned potential proposed the structures, r²SCAN+rVV10 converged them, and any other method is a single point on those. Where 17 saddles from the same search were set against experiments, mostly for small molecules on silicon and metals, r²SCAN+rVV10's energy from the gas was off by 0.38 eV on average (70% of their mean size), and too low in 16. Against seven measured activation energies of eliminations from silanes, halodisilanes and germanes in the gas, r²SCAN+rVV10 with zero-point terms was off by 0.18 eV on average (8%), and missed our mark on the changes between like reactions (0.28 eV off, or about 100% of their mean size). On those molecules ωB97M-V (7%) and CCSD(T) (5%) met our marks. The highest step of one atom's removal didn't predict the measured activation energies of eight whole etches of Si and SiO₂, and missed our mark. Three of those, all by halogens or their atoms, had a stage for which no path to a stable product was found, and the other five were off by 0.8 eV on average (about 80%). These checks, and any counts of repeated searches, are from calculations in our DFT code, another code. The quickest 26 of 28 steps that were searched afresh in both codes had the same sort of outcome, though in one a search found only a part of the path. Their r²SCAN+rVV10 barriers and other energies differed by a mean 0.018 eV (under 2%), and by at most 0.05 eV but for two reaction energies (0.13 and 0.28 eV), whose searches probably found different products. The other 2 weren't compared. RPBE has no dispersion term, so can put a state that dispersion binds, as it does a large adsorbed molecule, far too high. The methods' agreement is therefore also counted without it. A value “on a cluster” is a hybrid's on the slab, corrected to the named method on a cluster that is cut from it, and so isn't independent of that hybrid's."], "members": [{"member": "amorphous SiO₂ with 4.1 OH per nm²; site 1; (*O)₂SiF₂; bond to *O (a back bond)", "note": "Its own record lists a doubt.", "r²SCAN+rVV10": -0.41, "CCSD(T) on a cluster": -0.33, "HSE06-D3(BJ)": -0.33, "rev-vdW-DF2": -0.39, "RPBE": -0.04, "ωB97M-V on a cluster": -0.37}, {"member": "α-cristobalite SiO₂(101) with 4.9 single silanols per nm²; site 1; (*O)₂SiF₂; bond to *O (a back bond)", "note": "Its own record lists a doubt. It's to the lowest product found, which is at another bond or site than the path. The path's own is -0.12 eV in r²SCAN+rVV10.", "r²SCAN+rVV10": -0.28, "HSE06-D3(BJ)": -0.23, "rev-vdW-DF2": -0.26, "RPBE": 0.15}, {"member": "β-Si₃N₄(0001) with 6.0 NH₂ and 6.0 NH per nm²; site 1; (*N)₂SiF₂; bond to *N (a back bond)", "note": "Its own record lists a doubt. In its product the site's dative bond has parted too.", "r²SCAN+rVV10": -1.16, "HSE06-D3(BJ)": -0.97, "rev-vdW-DF2": -1.01, "RPBE": -0.75, "ωB97M-V on a cluster": -1.04}], "agreement": {"margin": 0.03, "all methods but CCSD(T) on a cluster and RPBE and ωB97M-V on a cluster": {"on_each_member's_sign": {"agree": 3, "disagree": 0}, "on_each_pair's_order": {"agree": 3, "disagree": 0}}, "all methods": {"on_each_member's_sign": {"agree": 2, "disagree": 1}, "on_each_pair's_order": {"agree": 3, "disagree": 0}}, "HSE06-D3(BJ) against r²SCAN+rVV10": {"on_each_member's_sign": {"agree": 3, "disagree": 0}, "on_each_pair's_order": {"agree": 3, "disagree": 0}, "mean_difference": 0.107, "mean_absolute_difference_as_percent_of_the_mean_size": 17.3, "mean_absolute_difference_in_changes_between_members_as_percent_of_their_mean_size": 15.9}, "rev-vdW-DF2 against r²SCAN+rVV10": {"on_each_member's_sign": {"agree": 3, "disagree": 0}, "on_each_pair's_order": {"agree": 3, "disagree": 0}, "mean_difference": 0.0633, "mean_absolute_difference_as_percent_of_the_mean_size": 10.3, "mean_absolute_difference_in_changes_between_members_as_percent_of_their_mean_size": 14.8}, "RPBE against r²SCAN+rVV10": {"on_each_member's_sign": {"agree": 2, "disagree": 1}, "on_each_pair's_order": {"agree": 3, "disagree": 0}, "mean_difference": 0.403, "mean_absolute_difference_as_percent_of_the_mean_size": 65.4, "mean_absolute_difference_in_changes_between_members_as_percent_of_their_mean_size": 6.8}, "ωB97M-V on a cluster against r²SCAN+rVV10": {"on_each_member's_sign": {"agree": 2, "disagree": 0}, "on_each_pair's_order": {"agree": 1, "disagree": 0}, "mean_difference": 0.08, "mean_absolute_difference_as_percent_of_the_mean_size": 10.2, "mean_absolute_difference_in_changes_between_members_as_percent_of_their_mean_size": 10.7}}}]}